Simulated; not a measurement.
{"material": "LaAl3", "space_group": "P6_3/mmc (194)", "method": "Plane-wave PAW DFT in our DFT code, on a perfect, fully ordered crystal, which may really be disordered, or stable only at another pressure or temperature. The main method, r²SCAN, relaxed it at 0 K within its space group, and searched its primitive cell for a lower electronic or magnetic state. Its Fermi surface is in r²SCAN, PBEsol, LAK (the meta-GGA of Lebeda, Aschebrock and Kümmel), HSE06 and r²SCAN with spin–orbit coupling, all from that structure and any moments, with no further search. Spin–orbit coupling is left out unless it's named. The interpolated bands were cut into sheets at a row of energies, for a thermal mean at 295 K, and Chambers's formula was summed over the electrons' semiclassical orbits on them, without magnetic breakdown. Except in any section on phonons, the scattering isn't calculated. Every state is assumed to have either the same mean free path λ or the same relaxation time, whose size then cancels from the weak-field Hall coefficient. In r²SCAN with spin–orbit coupling the sheets are the program's coarser ones, since the run with the usual ones failed. The Hall tensors for assumed scattering in r²SCAN with spin–orbit coupling, at 295 K, and any bands' parts of them, come instead from further runs, in which our own code summed the weak-field limit of Chambers's formula over the sheets' triangles, with no orbits. Those sheets were cut at the usual accuracy, though in r²SCAN with spin–orbit coupling without the program's optional refinement.", "definitions": "The Hall tensor R is that of E = (R B) × J, and is negative for electrons. Its mean is a third of its trace. The Hall density is 1/|eR|, from that mean, and counts the carriers only for a single round pocket. ρλ is the resistivity times an equal path, and its mean is that of the mean conductivity. The Hall mobility is the size of the mean R over the mean resistivity, so in an anisotropic metal it mixes directions. It's left out where the anisotropy is extreme, or puts it above the mobility for every choice of axes. The ballistic conductance is per area of the named plane. x lies along a, y in the plane of a and b, and z at right angles to both.", "tests": "Our tests, as shares of a Hall tensor's largest component (or of 0.5e-10 m³/C, if that is more), for assumed scattering: in the main method, finer meshes and sheets moved about 4,000 metals' tensors at 0 K by a median 0.3%, about one in 100 by over 10%, and the worst by 56%. Our own sum over the triangles stands in for the orbits where the usual sheets failed, where ρλ differs over tenfold between directions, or where the tensors at 0 and 295 K lie very far apart. In PBEsol, VASP with BoltzTraP2 repeated 131 cells of up to 8 atoms within a median 2.5% for equal paths and 5% for equal times, though a tenth were over about 20% off, and the worst 73%. The finer settings moved the mean transverse magnetoresistance at 100 T nm by a median 0.3% of itself and up to 20%, where it's over 0.001%. HSE06's k-mesh is twice as coarse as the others', and neither it nor the phonons' meshes were tested.", "lab_check": "Our Hall coefficients missed their lab check, which was fixed beforehand for equal paths. In 15 nonmagnetic compounds at room temperature, two of them silicides and none an aluminide, the main method's differed from the measured ones by a median 59%, with one sign wrong, and 5 of 14 elements' signs were wrong too. For equal times the compounds' differed by 57%, with no sign wrong. With the phonons' own scattering they differed by 39%, with no sign wrong, in the 14 that gave a value. Most of the measurements are of films or were read off figures, and three doubtful ones were left out. Other studies of three of our worst misses, which we looked for only afterwards, differ from those used by up to tenfold and lie nearer to ours, so these figures may overstate our errors up to twofold.", "series": ["The Al–La system: Hall coefficients"], "doubts": ["Some of these results are doubtful; see the notes after them."], "with_the_phonons'_scattering": "Its phonons weren't calculated, so its stability is unchecked too.", "Hall_coefficient_at_295_K_for_assumed_scattering_1e-10_m3_C": {"r²SCAN": {"equal_mean_free_paths": {"field along a": 2.71, "field along c": -9.7, "mean": -1.43}, "equal_relaxation_times": {"field along a": 5.01, "field along c": 2.51, "mean": 4.18}}, "PBEsol": {"equal_mean_free_paths": {"field along a": 2.51, "field along c": -10.0, "mean": -1.67}, "equal_relaxation_times": {"field along a": 5.1, "field along c": 2.1, "mean": 4.1}}, "LAK": {"equal_mean_free_paths": {"field along a": 2.76, "field along c": -9.15, "mean": -1.21}, "equal_relaxation_times": {"field along a": 5.06, "field along c": 3.26, "mean": 4.46}}, "HSE06": {"equal_mean_free_paths": {"field along a": 2.06, "field along c": -8.41, "mean": -1.43}, "equal_relaxation_times": {"field along a": 5.24, "field along c": 3.65, "mean": 4.71}}, "r²SCAN with spin–orbit coupling": {"equal_mean_free_paths": {"field along a": 2.84, "field along c": -9.69, "mean": -1.34}, "equal_relaxation_times": {"field along a": 4.99, "field along c": 2.78, "mean": 4.25}}}, "its_mean_for_equal_paths": {"sign": "All 5 methods with a value have it negative, though they share that assumption.", "range_across_methods_1e-10_m3_C": 0.46, "as_percent_of_their_mean_size": 32.0, "equal_times_give_the_opposite_sign_in": ["r²SCAN", "PBEsol", "LAK", "HSE06", "r²SCAN with spin–orbit coupling"]}, "by_band_in_r²SCAN_for_equal_paths": {"about": "The bands near the Fermi level, upwards in energy, but for those with next to no part. Two that a screw axis sticks together on a face of the zone count as one.", "bands": [{"percent_of_the_conductivity": 59.5, "part_of_the_mean_Hall_coefficient_1e-10_m3_C": 7.15}, {"percent_of_the_conductivity": 40.5, "part_of_the_mean_Hall_coefficient_1e-10_m3_C": -8.57}]}, "magnetoresistance": {"about": "The rise of the resistivity in a field, in % and to no finer than 0.001, for equal paths. It depends only on the field times the path. A mean is over fields and currents along x, y and z. These values have no lab check.", "transverse_mean": {"r²SCAN": {"100 T nm": 3.3, "1000 T nm": 72.0}, "PBEsol": {"100 T nm": 3.3, "1000 T nm": 72.0}, "LAK": {"100 T nm": 3.4, "1000 T nm": 72.0}, "HSE06": {"100 T nm": 3.5, "1000 T nm": 75.0}, "r²SCAN with spin–orbit coupling": {"100 T nm": 3.2, "1000 T nm": 72.0}}, "longitudinal_mean": {"r²SCAN": {"100 T nm": 1.4, "1000 T nm": 28.0}, "PBEsol": {"100 T nm": 1.4, "1000 T nm": 28.0}, "LAK": {"100 T nm": 1.5, "1000 T nm": 28.0}, "HSE06": {"100 T nm": 1.5, "1000 T nm": 27.0}, "r²SCAN with spin–orbit coupling": {"100 T nm": 1.4, "1000 T nm": 28.0}}, "in_r²SCAN_at_100_T_nm": {"field along x": {"current along x": 2.0, "current along y": 4.6, "current along z": 2.3}, "field along y": {"current along x": 4.6, "current along y": 2.1, "current along z": 2.3}, "field along z": {"current along x": 3.0, "current along y": 3.0, "current along z": 0.2}}}, "Fermi_surface": {"r²SCAN": {"rho_lambda_1e-16_ohm_m2": {"along a": 38.1, "along c": 12.9, "mean": 23.1}, "mean_speed_1e5_m_s": 6.03, "ballistic_conductance_1e15_S_m2": {"(0001)": 0.466, "(10-10)": 0.224, "(11-20)": 0.226, "(10-11)": 0.395}}, "PBEsol": {"rho_lambda_1e-16_ohm_m2": {"along a": 38.5, "along c": 12.9, "mean": 23.2}, "mean_speed_1e5_m_s": 5.53, "ballistic_conductance_1e15_S_m2": {"(0001)": 0.467, "(10-10)": 0.223, "(11-20)": 0.226, "(10-11)": 0.394}}, "LAK": {"rho_lambda_1e-16_ohm_m2": {"along a": 37.2, "along c": 13.0, "mean": 22.9}, "mean_speed_1e5_m_s": 6.24, "ballistic_conductance_1e15_S_m2": {"(0001)": 0.466, "(10-10)": 0.228, "(11-20)": 0.229, "(10-11)": 0.396}}, "HSE06": {"rho_lambda_1e-16_ohm_m2": {"along a": 38.3, "along c": 12.7, "mean": 22.9}, "mean_speed_1e5_m_s": 6.74, "ballistic_conductance_1e15_S_m2": {"(0001)": 0.474, "(10-10)": 0.225, "(11-20)": 0.227, "(10-11)": 0.399}}, "r²SCAN with spin–orbit coupling": {"rho_lambda_1e-16_ohm_m2": {"along a": 38.3, "along c": 12.9, "mean": 23.2}, "mean_speed_1e5_m_s": 5.99, "ballistic_conductance_1e15_S_m2": {"(0001)": 0.466, "(10-10)": 0.223, "(11-20)": 0.225, "(10-11)": 0.394}}}, "at_0_K": {"Hall_coefficient_1e-10_m3_C": {"r²SCAN": {"equal_mean_free_paths": {"field along a": 1.09, "field along c": -13.3, "mean": -3.71}, "equal_relaxation_times": {"field along a": 5.03, "field along c": 1.39, "mean": 3.82}}}, "largest_change_of_a_component_with_finer_meshes_and_sheets_in_r²SCAN": {"equal_mean_free_paths": {"1e-10_m3_C": 0.044, "percent_of_the_largest_component": 0.3}, "equal_relaxation_times": {"1e-10_m3_C": 0.039, "percent_of_the_largest_component": 0.8}}}, "copper_calculated_likewise": {"Hall_coefficient_at_295_K_1e-10_m3_C": {"with_the_phonons'_scattering": {"r²SCAN": -0.399, "PBEsol": -0.389, "RPBE": -0.477}, "equal_mean_free_paths": {"r²SCAN": -0.357, "PBEsol": -0.358, "LAK": -0.35, "HSE06": -0.375}, "equal_relaxation_times": {"r²SCAN": -0.452, "PBEsol": -0.453, "LAK": -0.444, "HSE06": -0.472}}, "transverse_magnetoresistance_at_100_T_nm_percent": {"r²SCAN": 0.027, "PBEsol": 0.027, "LAK": 0.027, "HSE06": 0.028}}, "structure_in_r²SCAN": {"conventional_cell": {"lengths_A": [6.7254, 6.7254, 4.5841], "angles_deg": [90.0, 90.0, 120.0]}, "primitive_vectors_A": [[6.7254, 0.0, 0.0], [-3.3627, 5.8243, 0.0], [0.0, 0.0, 4.5841]], "fractional_sites": [["La", 0.3333, 0.6667, 0.25], ["La", 0.6667, 0.3333, 0.75], ["Al", 0.864, 0.7281, 0.25], ["Al", 0.2719, 0.136, 0.25], ["Al", 0.864, 0.136, 0.25], ["Al", 0.136, 0.2719, 0.75], ["Al", 0.7281, 0.864, 0.75], ["Al", 0.136, 0.864, 0.75]]}, "notes_on_the_results": {"doubts": ["The mean Hall coefficient's sign depends on the scattering: r²SCAN's for equal paths is the opposite of that for equal times, and so may be wrong.", "In r²SCAN its bands' parts of the mean Hall coefficient for equal paths nearly cancel, so unequal scattering could change even its sign.", "In r²SCAN its ρλ differs 3-fold between directions, so a polycrystal's Hall coefficient can lie far from this mean."]}, "run_times": ["r²SCAN relaxation of the crystal, with a search for lower electronic states, in our DFT code (8 atoms): 42 s on 32 vCPUs (AMD EPYC).", "r²SCAN Fermi sheets at 295 K, with their orbits in a magnetic field, in our DFT code (8 atoms): 335 s on 16 vCPUs (Intel Xeon).", "r²SCAN Fermi sheets at 0 K, with their orbits in a magnetic field, in our DFT code, 2 runs (8 atoms): 39 to 60 s each on 16 vCPUs (Intel Xeon).", "PBEsol Fermi sheets at 295 K, with their orbits in a magnetic field, in our DFT code (8 atoms): 623 s on 16 vCPUs (Intel Xeon).", "LAK Fermi sheets at 295 K, with their orbits in a magnetic field, in our DFT code (8 atoms): 184 s on 16 vCPUs (Intel Xeon).", "HSE06 Fermi sheets at 295 K, with their orbits in a magnetic field, in our DFT code (8 atoms): 266 s on 16 vCPUs (AMD EPYC).", "r²SCAN with spin–orbit coupling Fermi sheets at 295 K, with their orbits in a magnetic field, in our DFT code, in which at least one calculation stopped for want of memory: 338 s on 16 vCPUs (Intel Xeon).", "r²SCAN with spin–orbit coupling Fermi sheets at 295 K, with their orbits in a magnetic field, in our DFT code (8 atoms): 56 s on 16 vCPUs (AMD EPYC).", "r²SCAN with spin–orbit coupling Fermi sheets at 295 K, for the sum over their triangles, in our DFT code (8 atoms): 135 s on 16 vCPUs (Intel Xeon)."]}